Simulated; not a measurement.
{"material": "amorphous SiO₂/largely crystalline HfO₂ with an oxide layer of Ag, at 10.9×10¹⁴ cations/cm²", "family": "thinner and thicker dipole layers between amorphous silica and largely crystalline hafnia", "design": {"dopant": "Ag", "codopant": null, "share": 50, "cations": 12}, "added_cations_1e14_per_cm2": {"Ag": 10.88}, "method": "Learned potentials made this structure. NEP89 quenched the two films, and PET-MAD relaxed them, and then, with every mass set to 25 u, melted the middle of the stack at 5000 K, held it at 3200 K for 4.5 ps, cooled it to 1400 K in 9 ps and then to 100 K, and relaxed it. r²SCAN at 500 eV (PAW, Γ point, dipole correction) then relaxed it for up to 12 steps, towards 0.12 eV/Å. Atoms tagged 0 stayed where the potentials put them, and those tagged 2 moved as one body. The undoped stacks' and crystalline oxides' values were calculated beforehand in the DFT code, with the same PAW files. A threshold shift is the vacuum step of a blank, which is the same stack with a layer of HfO₂, less this stack's. The blank's layer has as many cations as this one. What HSE06 adds to the blank is taken from a blank with eight. No cell was tested for whether bonds still join the silica to the hafnia.", "check_against_measurements": "At this dose the method failed its check. With La, Al and Y, mean shifts from the blank were 0.37 V off, where predicting no shift gives 0.29, though the three came out in the measured order. From the stack with no layer, which wasn't the check's zero, they were 0.20 V off. The measured values were interpolated or scaled from other doses, and the other elements and quantities are unchecked at this one. No measured shift was compared for Ag.", "limits": "There is no silicon channel, gate metal or fixed charge, and the layer was put at the interface by hand. The potentials have no explicit long-range electrostatics. PET-MAD's energies favour large dipoles more than r²SCAN's do, so it probably exaggerates differences between layers. The slab's free faces can set its gap. The melt's height is fixed by an assumed volume for each oxide, which the added thickness mostly repeats.", "note": "This is one small glass. Its step scatters from glass to glass by 0.6 to 1.2 V, depending on the layer, so only the mean of many is a prediction. A state's shares are as the DFT code divides it among the atoms, and another division would give other shares.", "zero_of_the_shifts": "The blank only adds HfO₂ to HfO₂, which should shift nothing, yet its vacuum step lies 0.41 ± 0.05 V from that of the stack with no layer, for an unknown cause. So the zero of these shifts is unsure by about that much, and those from the blank were mostly more negative than the measured ones.", "threshold_shift_of_all_cells_V": {"mean": -1.134, "standard_error": 0.082, "cells": 111, "mean_from_the_stack_with_no_layer": -0.73}, "r2SCAN": {"vacuum_step_hafnia_less_silica_eV": -0.146, "slab_gap_eV": 0.849, "highest_filled_state_shares": {"O": 0.5, "Si": 0.0, "Hf": 0.03, "Ag": 0.47}, "lowest_empty_state_shares": {"O": 0.36, "Si": 0.01, "Hf": 0.03, "Ag": 0.61}, "threshold_shift_V": -0.598, "largest_force_left_eV_per_angstrom": 0.172, "dopants": {"Ag": {"effective_coordination_number": 3.34, "oxygen_bond_angstrom": 2.32, "share_of_its_oxygens_on_Si": 0.47, "share_of_its_oxygens_on_Hf": 0.67}}, "Si_O_Si_bridges": 45, "oxygens_on_one_Si": 7, "O_O_bonds": 0}, "structure_from_the_learned_potentials": {"cell_angstrom": [10.5, 10.5, 29.0], "elements": "O O O Si O Si O Si O O O Si Si O Si O Si O O Si O O O Si Si O O O Si Si O Si O Si O Si O Si O Si O O Si O Si O O O O Si O O O O O O O O O O Si O Si O Si O O O O O Si O Hf Hf O Hf O O O O O O Hf O Hf Hf O Hf O Hf O O O O O Hf Hf Hf O O Hf O Hf O O O O Hf Hf O O O Hf O O O Hf O O Hf O O O Hf O O O O O O Hf O Hf O O O Hf O O Hf O O Hf O O Ag Ag Ag Ag O O Ag Ag Ag Ag Ag Ag O Ag O Ag O", "tags": "111010011010001111101001000000111001010101100100101101010011110010001110222112122122121111221112111212121121212122121122212221212111212212121221111111111111111111", "positions_angstrom": [[2.497, 5.939, 9.812], [6.091, 10.278, 11.459], [4.562, 0.672, 9.757], [3.048, 6.274, 8.333], [5.454, 5.734, 9.692], [3.704, 4.766, 5.867], [3.866, 1.414, 7.378], [5.372, 1.213, 11.137], [0.255, 10.138, 11.977], [5.513, 8.206, 5.253], [2.366, 2.924, 13.355], [8.765, 9.824, 6.186], [5.03, 0.634, 8.195], [2.208, 0.648, 5.429], [1.637, 9.445, 11.492], [6.215, 2.537, 10.754], [5.678, 7.151, 8.915], [8.49, 9.765, 11.219], [8.372, 1.366, 9.71], [8.962, 6.721, 6.377], [1.574, 7.802, 11.519], [8.94, 5.704, 7.656], [10.147, 10.12, 5.341], [2.451, 6.47, 11.349], [7.987, 1.631, 8.172], [7.657, 6.452, 5.406], [0.04, 3.918, 8.814], [5.44, 9.821, 7.303], [5.764, 9.775, 5.696], [8.961, 4.293, 8.453], [2.88, 9.874, 12.38], [7.084, 9.031, 11.277], [1.229, 1.603, 8.675], [3.611, 1.467, 5.778], [2.461, 5.691, 5.265], [6.71, 8.546, 14.187], [8.666, 0.412, 7.375], [7.351, 3.652, 11.182], [1.766, 6.825, 7.511], [1.062, 0.004, 8.858], [6.324, 6.992, 7.45], [8.084, 4.295, 9.839], [2.513, 3.789, 12.037], [6.371, 1.542, 8.245], [6.106, 6.777, 5.845], [8.245, 3.026, 12.314], [8.414, 3.063, 7.523], [5.112, 5.533, 5.442], [2.072, 9.86, 9.953], [1.471, 6.856, 5.902], [6.534, 8.152, 9.932], [10.146, 10.054, 9.43], [4.819, 0.511, 5.101], [4.093, 6.648, 11.743], [8.879, 8.308, 6.782], [4.081, 4.111, 11.599], [3.632, 4.993, 7.488], [3.628, 3.132, 5.455], [1.859, 5.292, 12.261], [10.381, 1.825, 10.875], [9.451, 0.437, 10.583], [7.062, 8.116, 12.622], [1.202, 9.896, 5.848], [1.726, 8.403, 5.368], [5.042, 5.365, 11.235], [1.096, 9.805, 7.452], [4.09, 7.516, 8.531], [7.354, 10.024, 5.369], [6.471, 4.926, 11.861], [1.922, 3.261, 10.624], [0.704, 2.713, 9.75], [10.402, 6.494, 5.635], [4.052, 9.458, 23.465], [9.309, 9.454, 23.477], [5.199, 0.706, 23.899], [0.743, 9.639, 19.452], [1.601, 0.759, 20.234], [0.273, 2.454, 22.081], [1.435, 4.222, 20.182], [5.524, 5.957, 22.08], [5.195, 4.208, 23.894], [1.377, 6.682, 17.794], [4.048, 5.955, 23.464], [8.055, 2.454, 21.894], [1.285, 5.041, 16.545], [1.39, 0.706, 22.363], [6.648, 4.052, 20.194], [1.948, 8.244, 16.294], [7.201, 0.595, 17.861], [7.339, 5.904, 19.711], [0.276, 9.455, 22.082], [8.05, 5.957, 21.893], [0.596, 2.046, 18.264], [9.195, 1.31, 16.035], [2.52, 3.873, 17.578], [1.385, 7.704, 22.359], [5.733, 7.647, 17.118], [2.232, 2.587, 19.313], [6.627, 7.265, 15.21], [2.759, 0.71, 23.838], [8.743, 9.968, 16.641], [10.452, 7.7, 23.892], [0.542, 5.96, 19.477], [5.194, 7.706, 23.896], [10.394, 3.847, 15.64], [9.367, 9.821, 18.81], [8.013, 0.706, 23.856], [3.886, 0.092, 14.005], [4.049, 2.455, 23.467], [1.106, 7.812, 20.227], [2.798, 5.952, 21.876], [6.76, 7.732, 20.248], [1.386, 4.204, 22.36], [2.804, 9.466, 21.877], [2.42, 9.778, 15.09], [5.53, 9.458, 22.086], [6.332, 2.296, 19.088], [10.304, 8.731, 16.078], [2.755, 4.207, 23.833], [9.307, 2.451, 23.477], [0.27, 5.952, 22.077], [4.327, 2.223, 18.902], [8.009, 7.706, 23.85], [6.64, 4.206, 22.376], [10.452, 4.202, 23.895], [6.249, 5.973, 18.0], [2.802, 2.453, 21.876], [1.924, 9.487, 17.942], [2.756, 7.708, 23.828], [6.617, 0.723, 20.281], [7.277, 9.557, 19.325], [1.775, 6.454, 15.221], [9.304, 5.952, 23.476], [3.88, 7.625, 16.482], [8.009, 4.205, 23.85], [8.059, 9.463, 21.894], [9.609, 2.871, 17.27], [10.456, 0.703, 23.897], [9.153, 6.408, 19.379], [6.644, 0.707, 22.38], [4.692, 1.224, 15.462], [5.529, 2.456, 22.086], [6.639, 7.707, 22.377], [7.599, 8.476, 17.496], [5.247, 9.218, 14.142], [8.887, 6.885, 16.037], [9.21, 3.571, 13.992], [3.955, 0.244, 17.479], [10.334, 9.405, 13.988], [10.344, 4.684, 17.969], [5.364, 9.106, 18.485], [3.916, 9.182, 20.043], [5.255, 3.381, 13.836], [6.268, 4.439, 16.223], [6.836, 1.736, 15.636], [0.621, 1.613, 13.323], [3.853, 3.013, 16.208], [7.678, 3.249, 17.814], [4.203, 8.881, 10.69], [7.798, 9.573, 14.841], [4.006, 5.656, 15.054], [4.602, 1.462, 12.518]]}, "structure_after_r2SCAN": {"cell_angstrom": [10.5, 10.5, 29.0], "elements": "O O O Si O Si O Si O O O Si Si O Si O Si O O Si O O O Si Si O O O Si Si O Si O Si O Si O Si O Si O O Si O Si O O O O Si O O O O O O O O O O Si O Si O Si O O O O O Si O Hf Hf O Hf O O O O O O Hf O Hf Hf O Hf O Hf O O O O O Hf Hf Hf O O Hf O Hf O O O O Hf Hf O O O Hf O O O Hf O O Hf O O O Hf O O O O O O Hf O Hf O O O Hf O O Hf O O Hf O O Ag Ag Ag Ag O O Ag Ag Ag Ag Ag Ag O Ag O Ag O", "tags": "111010011010001111101001000000111001010101100100101101010011110010001110222112122122121111221112111212121121212122121122212221212111212212121221111111111111111111", "positions_angstrom": [[2.506, 5.972, 9.834], [6.27, 10.665, 11.309], [4.503, 0.681, 9.708], [3.048, 6.274, 8.333], [5.5, 5.848, 9.74], [3.704, 4.766, 5.867], [3.866, 1.414, 7.378], [5.365, 1.429, 10.915], [0.196, 10.204, 11.872], [5.513, 8.206, 5.253], [2.35, 2.751, 13.233], [8.765, 9.824, 6.186], [5.03, 0.634, 8.195], [2.208, 0.648, 5.429], [1.597, 9.494, 11.513], [6.133, 2.797, 10.512], [5.664, 7.244, 8.898], [8.513, 9.718, 11.181], [8.366, 1.368, 9.717], [8.962, 6.721, 6.377], [1.567, 7.837, 11.576], [8.94, 5.704, 7.656], [10.147, 10.12, 5.341], [2.4, 6.483, 11.38], [7.987, 1.631, 8.172], [7.657, 6.452, 5.406], [0.04, 3.918, 8.814], [5.44, 9.821, 7.303], [5.764, 9.775, 5.696], [8.961, 4.293, 8.453], [2.743, 9.998, 12.501], [7.006, 9.258, 11.188], [1.264, 1.602, 8.671], [3.611, 1.467, 5.778], [2.461, 5.691, 5.265], [6.349, 9.126, 14.075], [8.666, 0.412, 7.375], [7.302, 3.761, 11.108], [1.766, 6.825, 7.511], [1.089, 0.004, 8.86], [6.324, 6.992, 7.45], [8.119, 4.416, 9.852], [2.508, 3.754, 11.989], [6.371, 1.542, 8.245], [6.106, 6.777, 5.845], [8.06, 3.052, 12.293], [8.414, 3.063, 7.523], [5.112, 5.533, 5.442], [2.085, 9.853, 9.976], [1.471, 6.856, 5.902], [6.427, 8.347, 9.877], [10.154, 10.099, 9.395], [4.819, 0.511, 5.101], [4.04, 6.721, 11.797], [8.879, 8.308, 6.782], [4.054, 4.221, 11.596], [3.632, 4.993, 7.488], [3.628, 3.132, 5.455], [1.833, 5.254, 12.276], [10.367, 1.89, 10.854], [9.498, 0.446, 10.601], [6.667, 8.48, 12.575], [1.202, 9.896, 5.848], [1.726, 8.403, 5.368], [5.001, 5.476, 11.237], [1.096, 9.805, 7.452], [4.09, 7.516, 8.531], [7.354, 10.024, 5.369], [6.429, 5.031, 11.91], [1.965, 3.282, 10.555], [0.714, 2.712, 9.732], [10.402, 6.494, 5.635], [3.751, 10.072, 23.18], [9.008, 10.067, 23.192], [4.898, 1.319, 23.614], [0.486, 10.229, 19.283], [1.341, 1.4, 19.97], [-0.028, 3.067, 21.796], [1.193, 4.826, 19.874], [5.223, 6.571, 21.795], [4.894, 4.822, 23.609], [1.184, 7.308, 17.506], [3.747, 6.568, 23.18], [7.754, 3.067, 21.609], [1.205, 5.694, 16.197], [1.089, 1.319, 22.078], [6.393, 4.621, 19.892], [1.726, 8.909, 16.103], [7.058, 1.166, 17.575], [7.09, 6.482, 19.501], [-0.026, 10.069, 21.797], [7.749, 6.571, 21.609], [0.577, 2.764, 17.958], [9.191, 1.77, 15.818], [2.492, 4.675, 17.3], [1.084, 8.318, 22.074], [5.454, 8.255, 17.02], [2.108, 3.17, 19.182], [6.068, 7.851, 15.063], [2.458, 1.324, 23.553], [8.545, 10.442, 16.449], [10.151, 8.313, 23.607], [0.354, 6.557, 19.172], [4.893, 8.319, 23.611], [10.521, 4.252, 15.3], [9.135, 10.368, 18.595], [7.712, 1.319, 23.571], [3.582, 0.898, 13.772], [3.748, 3.068, 23.182], [0.828, 8.374, 19.955], [2.497, 6.565, 21.591], [6.488, 8.328, 19.957], [1.085, 4.817, 22.075], [2.502, 10.08, 21.592], [2.263, 10.689, 15.155], [5.229, 10.072, 21.801], [6.18, 2.883, 18.778], [10.095, 9.222, 15.923], [2.454, 4.82, 23.548], [9.006, 3.065, 23.192], [-0.031, 6.566, 21.792], [4.141, 2.797, 18.6], [7.708, 8.32, 23.566], [6.339, 4.82, 22.091], [10.151, 4.816, 23.61], [5.97, 6.517, 17.794], [2.501, 3.067, 21.591], [1.635, 10.071, 17.775], [2.455, 8.321, 23.543], [6.384, 1.35, 19.996], [7.056, 10.161, 19.128], [1.702, 7.129, 14.921], [9.003, 6.565, 23.191], [3.616, 8.331, 16.392], [7.708, 4.818, 23.565], [7.758, 10.077, 21.61], [9.573, 3.46, 16.955], [10.155, 1.316, 23.612], [8.926, 6.904, 19.126], [6.343, 1.32, 22.095], [4.729, 2.254, 14.984], [5.228, 3.069, 21.802], [6.338, 8.32, 22.092], [7.377, 8.993, 17.302], [5.062, 10.087, 14.066], [8.822, 7.194, 16.641], [9.251, 3.815, 13.73], [3.643, 0.9, 17.199], [9.992, 9.571, 13.778], [10.11, 5.384, 17.499], [5.154, 9.836, 18.25], [3.654, 9.835, 19.764], [5.504, 3.812, 13.65], [6.291, 5.03, 16.108], [6.96, 2.237, 15.31], [0.543, 1.666, 14.399], [3.724, 3.687, 16.031], [7.621, 3.794, 17.547], [4.241, 9.018, 11.011], [7.604, 9.988, 14.672], [3.986, 6.45, 14.785], [4.448, 1.727, 12.152]]}, "run_times": ["melt and quench of 2 cells with the learned potential PET-MAD, 64 runs (162 atoms): 2,714 to 6,648 s each on 4 vCPUs (AMD EPYC, Intel Xeon).", "r²SCAN relaxation, 126 runs (162 atoms): 126 to 1,139 s each on 16 vCPUs (AMD EPYC, Intel Xeon).", "HSE06 single point, 3 runs (162 atoms): 479 to 527 s each on 16 vCPUs (AMD EPYC)."]}